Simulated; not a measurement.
{"formula": "MnCu5", "space_group": "C2/m", "property": "magnetic ground state among collinear orders", "method": {"name": "r²SCAN", "program": "dft", "known_error": "On metals of V to Ni other than oxides and halides in our tests, it told rightly whether a magnet has a net moment or is an antiferromagnet in 82 of 96, made strong magnets' net moments 14% too large on average, and gave moments to 13 of 22 that have no magnetic order. Its competing phases and elements may have used one too. Put on one zero, their energies agreed within 0.13 meV per atom in nine of ten, but about one magnetic run in fifty ended in another state."}, "notes": ["The moments are spins alone, and a site's is that within a sphere whose radius is about 0.4 of its atom's shortest bond.", "A label such as Cu1 counts that element's sites, in the structure's order.", "Moments that are too large can reverse the polarisation's sign, as they do in iron.", "In our tests r²SCAN made most magnetic metals' net moments too large, a few by over half. A weak moment can be several times too large, and even a large one may not be real."], "caution": "Some of these results are doubtful; see the notes after them.", "values": {"magnetic_order": "ferromagnetic", "kind_of_order_is_decided_in_this_method": true, "net_moment_μB_per_formula_unit": 4.12, "magnetisation_T": 0.67, "site_moments_μB": {"Mn": 3.83, "Cu1": 0.04, "Cu2": 0.06, "Cu3": 0.05}, "spin_polarisation_at_fermi_level_percent": -23, "list_of_orders": [{"order": "parallel spins", "energy_meV_per_magnetic_atom": 0}, {"order": "spins opposed in none of the Mn–Mn pairs at 4.44 Å and 1/4 at 4.46 Å", "energy_meV_per_magnetic_atom": 14.3}, {"order": "spins opposed in none of the Mn–Mn pairs at 4.44 Å and half at 4.46 Å", "energy_meV_per_magnetic_atom": 18.6}, {"order": "spins opposed in half of the Mn–Mn pairs at 4.44 Å and 3/4 at 4.46 Å", "energy_meV_per_magnetic_atom": 37}, {"order": "spins opposed in all of the Mn–Mn pairs at 4.44 Å and none at 4.46 Å", "energy_meV_per_magnetic_atom": 46}]}, "structure": {"cell": {"a": 4.462, "b": 7.7, "c": 4.451, "beta": 109.97}, "sites": [["Mn", "2a", 0, 0, 0], ["Cu", "2d", 0, 0.5, 0.5], ["Cu", "4g", 0, 0.3337, 0], ["Cu", "4h", 0, 0.1706, 0.5]], "relaxed_in": "r²SCAN", "starting_structure": "a calculated one from the Alexandria database"}, "ground_state": {"method": "r²SCAN", "program": "dft", "energy_above_hull_meV_per_atom": 26}, "notes_on_the_results": {"notes": ["By their coarse meshes of k-points, the list's energies can be several meV off.", "The polarisation is averaged over about 0.1 eV, and is negative since it favours the minority spin.", "This is the lowest state found from eight collinear starts. The list's distances and energies, per Mn, are from rougher runs with fewer k-points, on the structure relaxed from parallel spins. With the two compared states relaxed and with the full k-points, the best other state of short period (spins opposed in none of the pairs at 4.44 Å and half at 4.46 Å) lies 27 meV per Mn higher. An order that turns over less often, as with two layers up and two down, or unevenly, as with one spin in four, lies closer to parallel spins, at +11.1 meV per Mn with the full k-points, but isn't counted as the best other state. The list leaves out further states, from +41 up."]}}